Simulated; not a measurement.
{"formula": "Al2V4O9", "space_group": "C2/c", "property": "electric field gradients and quadrupole couplings", "method": {"name": "r²SCAN+U (U = 1 eV on V)", "program": "dft", "known_error": "In our tests on 74 crystals, none a known magnet or with a U, 83 quadrupole couplings lay typically 10% from the measured ones, but small ones can be far off, and in four salts with nearly degenerate d orbitals Fe's Mössbauer splittings were mostly 1.6 to 3 times too large."}, "notes": ["The gradients are for atoms at rest. Vzz is the tensor's principal value of largest size. A coupling is the size of eQVzz/h, for the isotope's tabulated quadrupole moment Q (Stone, IAEA, INDC(NDS)-0833, 2021). A site's number counts its element's sites in the structure's order.", "The gradients are those of the magnetic state, whose order, uneven filling of the orbitals or slight distortion can give a site a gradient or an asymmetry that the structure's symmetry forbids. Where it makes a site's atoms differ, the largest is given. An NQR line leaves out the hyperfine field of that order, which would split it.", "The remaining notes are on the crystal's structure and ground state.", "In our tests on oxides, the gap in r²SCAN with a U missed measured ones by 0.5 eV on average, and was about as often too wide as too narrow.", "r²SCAN+U can choose the wrong magnetic order, or give one to a crystal that really has none.", "With a U, an order of the d orbitals can distort a crystal far more than it really does."], "caution": "Some of these results are doubtful; see the notes after them.", "values": {"sites": {"Al": {"Vzz_1e21_V_per_m2": 0.53, "asymmetry": 0.82, "Vzz_axis": "towards a neighbouring O", "isotope": "27Al", "quadrupole_coupling_size_MHz": 1.89, "highest_NQR_line_MHz": 0.515}, "V1": {"Vzz_1e21_V_per_m2": 6.91, "asymmetry": 0.76, "isotope": "51V", "quadrupole_coupling_size_MHz": 8.69, "highest_NQR_line_MHz": 1.75}, "V2": {"Vzz_1e21_V_per_m2": -8.02, "asymmetry": 0.46, "isotope": "51V", "quadrupole_coupling_size_MHz": 10.1, "highest_NQR_line_MHz": 2.11}, "O1": {"Vzz_1e21_V_per_m2": -3.74, "asymmetry": 0.52, "isotope": "17O", "quadrupole_coupling_size_MHz": 2.32, "highest_NQR_line_MHz": 0.663}, "O2": {"Vzz_1e21_V_per_m2": -3.22, "asymmetry": 0.65, "isotope": "17O", "quadrupole_coupling_size_MHz": 1.99, "highest_NQR_line_MHz": 0.558}, "O3": {"Vzz_1e21_V_per_m2": 2.31, "asymmetry": 0.94, "isotope": "17O", "quadrupole_coupling_size_MHz": 1.43, "highest_NQR_line_MHz": 0.382}, "O4": {"Vzz_1e21_V_per_m2": -4.09, "asymmetry": 0.2, "isotope": "17O", "quadrupole_coupling_size_MHz": 2.53, "highest_NQR_line_MHz": 0.753}, "O5": {"Vzz_1e21_V_per_m2": -3.86, "asymmetry": 0.33, "isotope": "17O", "quadrupole_coupling_size_MHz": 2.39, "highest_NQR_line_MHz": 0.703}}}, "structure": {"cell": {"a": 8.612, "b": 4.951, "c": 13.522, "beta": 90.79}, "sites": [["Al", "8f", 0.001, 0.0047, 0.1504], ["V", "8f", 0.1643, 0.5, 0.0169], ["V", "8f", 0.165, 0.4909, 0.8139], ["O", "4e", 0, 0.2917, 0.25], ["O", "8f", 0.0098, 0.3272, 0.914], ["O", "8f", 0.1467, 0.1419, 0.7525], ["O", "8f", 0.1605, 0.1953, 0.4141], ["O", "8f", 0.1735, 0.1471, 0.0859]], "relaxed_in": "r²SCAN+U (U = 1 eV on V)", "starting_structure": "a calculated one from the Alexandria database"}, "ground_state": {"method": "r²SCAN+U", "program": "dft", "energy_above_hull_meV_per_atom": 30, "magnetic_order": "antiferromagnetic", "kind_of_order_is_decided_in_this_method": false}, "notes_on_the_results": {"notes": ["By Löwdin's projections, Al's p orbital along the axis of Vzz holds 0.43 electrons, and the two across it 0.45 each on average. These counts move charge from anions to cations, so they compare only between sites with like neighbours, and to about 0.03 electron. In our tests an imbalance of under 0.2 electron followed the gradient poorly.", "Where the asymmetry is near 1, Vzz's sign and axis say little.", "The remaining notes are on the crystal's structure and ground state.", "The crystal's relaxation began in space group P-3c1 with 30 atoms in the primitive cell, and didn't keep that symmetry.", "The magnetic order is undecided, since the states that were compared may fill their orbitals differently.", "In rougher runs, whose k-points may differ, another magnetic order has nearly the lowest one's energy, and a gap in r²SCAN+U that is about 0.5 eV wider.", "Against the structure on which the magnetic orders were first compared, the lowest one's relaxation shifts atoms by up to 0.05 Å.", "The electrons with a U may settle in several states, and this is the lowest that a search found in this cell."]}, "run_times": {"this_property": ["r²SCAN+U single point with electric field gradients (60 atoms, 72 k-points, spin-polarised): 75 s on 16 vCPUs (AMD EPYC).", "r²SCAN+U single point (60 atoms, 72 k-points, spin-polarised): 1.9 min on 16 vCPUs (AMD EPYC).", "Together these used 50 vCPU-minutes."]}}